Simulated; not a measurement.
{"formula": "SrAcAgTe3", "space_group": "P2_1/m", "property": "electric field gradients and quadrupole couplings", "method": {"name": "r²SCAN+rVV10", "program": "dft", "known_error": "In our tests on 74 crystals, 83 quadrupole couplings of various elements lay typically 10% from the measured ones, and within 25% four times in five, though small ones can be far off."}, "notes": ["The gradients are for atoms at rest. Vzz is the tensor's principal value of largest size. A coupling is the size of eQVzz/h, for the isotope's tabulated quadrupole moment Q (Stone, IAEA, INDC(NDS)-0833, 2021). A site's number counts its element's sites in the structure's order.", "Spin–orbit coupling is left out, which can move the gradients at and beside Te. In our tests it moved some heavy elements' by next to nothing, and Bi's in Bi₂Se₃ by over half.", "We haven't compared a gradient at Ac with measurement, so the known error doesn't cover it.", "The remaining notes are on the crystal's structure and ground state.", "r²SCAN+rVV10 puts Cu's and Ag's filled d levels too high, so such a compound's gap is typically 0.6 to 1.1 eV too narrow, and can close."], "structure": {"cell": {"a": 9.483, "b": 4.556, "c": 10.053, "beta": 101.69}, "sites": [["Ag", "2e", 0.0795, 0.25, 0.0747], ["Sr", "2e", 0.1796, 0.25, 0.7354], ["Ac", "2e", 0.6738, 0.25, 0.6749], ["Te", "2e", 0.0867, 0.25, 0.3641], ["Te", "2e", 0.5807, 0.25, 0.3341], ["Te", "2e", 0.7671, 0.25, 0.0045]], "relaxed_in": "r²SCAN+rVV10", "starting_structure": "a calculated one from the Alexandria database"}, "values": {"sites": {"Ag": {"Vzz_1e21_V_per_m2": 2.44, "asymmetry": 0.07}, "Sr": {"Vzz_1e21_V_per_m2": -2.11, "asymmetry": 0.49, "Vzz_axis": "along b", "isotope": "87Sr", "quadrupole_coupling_size_MHz": 15.6, "highest_NQR_line_MHz": 2.54}, "Ac": {"Vzz_1e21_V_per_m2": -3.91, "asymmetry": 0.55}, "Te1": {"Vzz_1e21_V_per_m2": 13.8, "asymmetry": 0.16}, "Te2": {"Vzz_1e21_V_per_m2": -3.93, "asymmetry": 0.69}, "Te3": {"Vzz_1e21_V_per_m2": -21.1, "asymmetry": 0.48}}}, "ground_state": {"method": "r²SCAN+rVV10", "program": "dft", "energy_above_hull_meV_per_atom": 53, "magnetic_order": "none"}, "run_times": {"this_property": ["r²SCAN+rVV10 single point with electric field gradients (12 atoms, 90 k-points): 29 s on 16 vCPUs (Intel Xeon)."]}}